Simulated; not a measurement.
{"formula": "Cd4BeSe5", "space_group": "I-4", "property": "spin–orbit splittings at the band edges", "method": {"name": "r²SCAN with spin–orbit coupling", "program": "dft", "known_error": "In our tests on 11 semiconductors with no atom heavier than tellurium, r²SCAN's split-off energies were typically 5% under the measured ones (in Carrier and Wei, arXiv:cond-mat/0403409), while its gaps are usually too narrow, and its spin splittings have had only one test against measurement (Sakano et al., arXiv:1205.3005)."}, "notes": ["The bands, and so the gap, were made self-consistent with spin–orbit coupling, with no atom moved.", "The remaining notes are on the crystal's structure and ground state.", "The gap in r²SCAN+rVV10 is typically 20 to 30% too narrow, by our tests."], "structure": {"cell": {"a": 9.295, "c": 5.925}, "sites": [["Cd", "8g", 0.1037, 0.2904, 0.4998], ["Be", "2a", 0, 0, 0], ["Se", "2c", 0, 0.5, 0.25], ["Se", "8g", 0.085, 0.8199, 0.7842]], "relaxed_in": "r²SCAN+rVV10", "starting_structure": "a calculated one, made by putting other elements into a structure from the Materials Project or the Crystallography Open Database and relaxing it with the learned potential PET-OMat"}, "values": {"r²SCAN_gap_without_the_coupling_eV": 1.53, "r²SCAN_gap_with_the_coupling_eV": 1.41, "valence_top_at": "Γ", "conduction_bottom_at": "Γ", "valence_split_off_energy_eV": 0.37, "valence_spin_splitting_meV": 0, "valence_spin_splitting_coefficient_α_eV_Å": "under 0.05", "conduction_spin_splitting_meV": 0, "conduction_spin_splitting_coefficient_α_eV_Å": "under 0.05"}, "ground_state": {"method": "r²SCAN+rVV10", "program": "dft", "energy_above_hull_meV_per_atom": 15, "magnetic_order": "none"}, "notes_on_the_results": {"notes": ["Without the coupling, the valence edge at Γ has three levels within 22 meV. With it, the second pair of levels there lies 13 meV lower than the first, and the third 373 meV lower. That fits one threefold level which the crystal field has split, with a split-off energy of 366 meV, though the levels' orbitals weren't examined.", "Without the coupling, the conduction edge isn't a threefold level that lies clear of the other bands, so it gets no split-off energy.", "Spins at the valence edge: the band's two branches lie within 1 meV of each other. Near Γ they have no splitting that is linear in k, or one with a coefficient under 0.05 eV Å.", "Spins at the conduction edge: the band's two branches lie within 1 meV of each other. Near Γ they have no splitting that is linear in k, or one with a coefficient under 0.05 eV Å."]}, "run_times": {"this_property": ["r²SCAN single point, 2 runs (10 atoms): 5 s (32 k-points) and 12 s (160 k-points) on 4 vCPUs (AMD EPYC).", "r²SCAN single point with band energies, 2 runs (10 atoms, 32 k-points): 10 s (bands at 3 k-points) and 16 s (bands at 42 k-points) on 4 vCPUs (AMD EPYC).", "r²SCAN+SOC single point with band energies (10 atoms, 32 k-points, with a search for the band edges): 93 s on 16 vCPUs (AMD EPYC).", "Together these used 28 vCPU-minutes."]}}